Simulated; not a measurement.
{"formula": "TaAuAl2", "space_group": "P4/mmm", "property": "plasma frequency and Fermi velocity", "method": {"name": "r²SCAN", "program": "The DFT code and BoltzTraP2 26.3.1", "known_error": "In our tests on 28 metals, its plasma frequencies missed the measured ones by 13% in the median and were mostly too high, most of all in the magnets Fe and FeSn, at 1.7 and 2.6 times the measured."}, "notes": ["BoltzTraP2 interpolated the bands from 702 irreducible k-points. The sums over the Fermi surface are at 300 K, without spin–orbit coupling. The plasma frequency is Drude's, unscreened. All electrons are taken to have one mean free path λ, which isn't calculated. Correlations that make electrons heavier are left out."], "values": {"plasma_frequency_eV": 4.82, "rms_fermi_velocity_1e5_m_per_s": 6.7, "resistivity_times_mean_free_path_1e-16_ohm_m2": 16.4, "lowest_plasma_frequency_eV": 4.55, "highest_plasma_frequency_eV": 5.32, "resistivity_times_mean_free_path_along_best_axis_1e-16_ohm_m2": 11.8, "resistivity_times_mean_free_path_along_worst_axis_1e-16_ohm_m2": 20.2}, "structure": {"cell": {"a": 4.122, "c": 3.77}, "sites": [["Ta", "1a", 0, 0, 0], ["Au", "1c", 0.5, 0.5, 0], ["Al", "2e", 0, 0.5, 0.5]], "relaxed_in": "r²SCAN", "starting_structure": "a calculated one from the Alexandria database"}, "ground_state": {"method": "r²SCAN", "program": "dft", "energy_above_hull_meV_per_atom": 99, "magnetic_order": "none"}, "notes_on_the_results": {"notes": ["The plasma frequency is 4.55 eV in the ab plane and 5.32 along c, with a root mean square of 4.82. On their own k-mesh, these sums have 0.32 states per eV and atom at the Fermi level.", "The resistivity times λ is 20.2 × 10⁻¹⁶ Ω m² in the ab plane and 11.8 along c, with a harmonic mean of 16.4."]}, "run_times": {"this_property": ["r²SCAN single point with band energies, 5 runs (4 atoms, 686 k-points): from 6 s (bands at 273 k-points) to 11 s (bands at 702 k-points) on 4 vCPUs (Intel Xeon), summing to 40 s.", "BoltzTraP2, band interpolation and Boltzmann transport, 3 runs (4 atoms, 4 bands): from 7 s (273 irreducible k-points) to 12 s (702 irreducible k-points) on 4 vCPUs (Intel Xeon), summing to 27 s.", "Together these used 4.5 vCPU-minutes."]}}